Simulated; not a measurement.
{"formula": "BaNiO2", "space_group": "Cmcm", "property": "band gap under pressure", "method": {"name": "r²SCAN+U (U = 2.4 eV on Ni), from cells of slightly less and more volume with the shape and atoms relaxed, at 0 K", "program": "dft", "known_error": "In our tests of r²SCAN on nine mostly stiff crystals without moments, the gap's dE/d ln V was on average 1.0 eV from the measured one and its dE/dP 7 meV per GPa, though a soft crystal's error per GPa can be many times that."}, "notes": ["The remaining notes are on the crystal's structure and ground state.", "In a compound of low-spin Fe, Co or Ni without moments, the gap in r²SCAN+U can be too wide as well as too narrow."], "values": {"gap_slope_with_pressure_meV_per_GPa": -46.3, "gap_slope_with_log_volume_eV": 3.89, "least_direct_gap_slope_with_log_volume_eV": 3.89, "hydrostatic_bulk_modulus_GPa": 84.0}, "structure": {"cell": {"a": 5.73, "b": 9.231, "c": 4.749}, "sites": [["Ba", "4c", 0, 0.3456, 0.25], ["Ni", "4a", 0, 0, 0], ["O", "8g", 0.2196, 0.0804, 0.25]], "relaxed_in": "r²SCAN+U (U = 2.4 eV on Ni)", "starting_structure": "a calculated one from the Materials Project"}, "ground_state": {"method": "r²SCAN+U", "program": "dft", "energy_above_hull_meV_per_atom": 22, "band_gap_eV": 1.71, "magnetic_order": "none"}, "notes_on_the_results": {"notes": ["With 2% less and more volume (steps of 0.02 in ln V), and the shape and atoms relaxed, the pressure changes by +1.77 and −1.59 GPa, which is a bulk modulus of 84.0 GPa. Each 1% of volume changes a by 0.37%, b by 0.22% and c by 0.41%.", "The r²SCAN+U gap changes by −78 meV when squeezed and by +78 meV when stretched, so dE/d ln V is 3.89 eV and dE/dP is −46.3 meV per GPa.", "The gap stays direct, so the least direct gap has nearly the same slope."]}, "run_times": {"this_property": ["r²SCAN+U relaxation in a fixed cell, 6 runs (8 atoms, 300 k-points): from 4 s (1 step) to 34 s (5 steps) on 16 vCPUs, summing to 1.7 min.", "r²SCAN+U single point with band energies, 3 runs (8 atoms, 300 k-points, bands at 58 k-points): 18 to 24 s each on 4 vCPUs (Intel Xeon), summing to 65 s.", "Together these used 32 vCPU-minutes."]}}